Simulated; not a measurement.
{"fragment": "N", "formula": "N", "face": "TaSi₂(10-12)", "about": "Part of a network of reactions for the thermal atomic layer deposition of TaSi2 on itself. The slab was cut from the crystal at rev-vdW-DF2's lattice (a = 4.800, c = 6.586 Å), and is 7.6 Å thick, with its lowest 52% of atoms held and Si outermost. In rev-vdW-DF2 it had the lowest surface energy of 24 endings of 6 low-index faces that aren't polar, each in its smallest cell, at chemical potentials midway between those of the film's equilibria with its two neighbouring solids. In rev-vdW-DF2's tests of this slab with Cl, CO and an adatom, a finer k-mesh than the energies' moved an energy of adsorption by up to 0.009 eV (0.6%), a wider cell (where the site was the same) by 0.01 eV (0.7%), and more held layers by 0.06 eV (3.8%), where the percentages are of those energies' mean size.", "method": "Plane-wave PAW DFT. rev-vdW-DF2 made the structures and vibrations, from starts that learned potentials proposed, and r²SCAN+rVV10, optB88-vdW and RPBE are single points on those structures. optB88-vdW is close kin to rev-vdW-DF2, so their agreement shows little, and RPBE has no dispersion, so it binds large fragments too weakly. A star marks what is adsorbed. Each fragment is alone in its cell on a clean face, where a film that grows is crowded and rough. Energies are electronic, with no zero-point energy unless they say so. The slab is Ta27Si60, with its lowest 45 atoms held, in a cell of 1.53 nm² by 20 Å, with a dipole correction. Its k-mesh is 2×2 shifted for structures and 3×3 shifted for energies, which are extrapolated from a Gaussian smearing of 0.2 eV. Each energy had a search for lower electronic states. rev-vdW-DF2's also tested for a magnet, and the other methods have spin only where it found one. Free molecules and solids were relaxed in rev-vdW-DF2 too, in cells and meshes of their own, and each method has one cutoff for them and the slab. Atoms count as bonded within 1.22 times the sum of their covalent radii plus 0.1 Å, and hollows of different stacking aren't told apart. Wavenumbers are with the slab held still, so by the reduced mass the stretch of a bond to one of its atoms is too low, by up to about half where that atom is much the lighter.", "search": "The learned potential PET-MAD relaxed 32 starts, which were made by docking it at random sites. Another learned potential relaxed 48 more starts. DFT relaxed 2 of the proposed structures.", "known_errors": ["Against 9 binding energies of H, O and small molecules on Ru, Rh and Ir, derived from measurements, the mean absolute error was 0.33 eV (29% of the mean size) in rev-vdW-DF2, 0.49 (43%) in r²SCAN+rVV10, 0.33 (29%) in optB88-vdW and 0.29 (25%) in RPBE. In rev-vdW-DF2, all of them were too strong. RPBE's error is mostly that of NH₃ and two alkanes, which it binds too weakly or not at all. In rev-vdW-DF2, 7 differences between them of over 0.2 eV (0.61 on average) were 25% off, and 100% had the right sign. So rev-vdW-DF2 missed our pass mark (0.2 eV and 25%, with differences under 50% off and 85% right in sign). Trends between faces are barely tested. No measured case had a halogen, a precursor or a large ligand, or was on Mo or a compound.", "A random 75 early fragments were searched again, about three times as hard and from another seed. In rev-vdW-DF2 that found a state over 0.1 eV lower (3% of a mean formation energy) in 6 of them, by at most 0.8 eV. The larger ones among them had had about 50 to 65 starts on PET-MAD, where later ones have 112."], "formation_energy_eV": {"reaction": "NH3(g) → N* + 1.5 H2(g)", "rev-vdW-DF2": -0.54, "r²SCAN+rVV10": -0.44, "optB88-vdW": -0.68, "RPBE": -0.08, "range": "0.60 eV, 138% of their mean size (0.24 eV without RPBE)", "signs": "agree"}, "in_rev-vdW-DF2": {"bonded": "N to 1 Si and 2 Ta", "bonds_to_the_slab_Å": {"N1–Si(s)": [1.75], "N1–Ta(s)": [2.0, 2.11]}, "bader_charge_e": -1.7, "work_function_eV": {"clean": 4.94, "with_it": 4.92}, "d_band_centre_of_the_bonded_atoms_when_clean_eV": 0.58, "largest_move_of_a_slab_atom_Å": 0.77, "wavenumbers_cm-1": "363 438 681", "poses_and_their_eV_above_it_on_the_structures_mesh": [["N to 1 Si and 2 Ta", 0.0], ["N to 2 Si and 1 Ta", 0.19]], "structure_Å": "N1 0.00 0.00 -0.21; Ta(s) -1.14 1.18 -1.54; Ta(s) 1.77 0.07 -1.14; Si(s) -1.27 -1.21 -0.12"}, "notes_on_the_results": {"doubts": ["It moves an atom of the slab by 0.77 Å, so it doesn't simply lie on the face as that was cut."]}, "run_times": ["a search for a fragment's poses with the learned potential PET-MAD (88 atoms): 184 s on 16 vCPUs (Intel Xeon).", "relaxations with a learned potential, and not DFT (88 atoms): 5 s on one shared H100.", "rev-vdW-DF2 relaxation of a slab, 3 runs (87 to 88 atoms): 36 to 192 s each on 16 vCPUs (AMD EPYC, Intel Xeon).", "rev-vdW-DF2 single point on a slab, with a search for lower electronic states, 3 runs (87 to 88 atoms): 28 to 739 s each on 16 vCPUs (AMD EPYC, Intel Xeon).", "r²SCAN+rVV10 single point on a slab, with a search for lower electronic states, 2 runs (87 to 88 atoms): 122 to 180 s each on 16 vCPUs (AMD EPYC).", "optB88-vdW single point on a slab, with a search for lower electronic states, 2 runs (87 to 88 atoms): 65 to 92 s each on 16 vCPUs (AMD EPYC, Intel Xeon).", "RPBE single point on a slab, with a search for lower electronic states, 2 runs (87 to 88 atoms): 30 to 108 s each on 16 vCPUs (AMD EPYC, Intel Xeon).", "rev-vdW-DF2 force constants of an adsorbate by finite differences in the DFT code (88 atoms): 376 s on 16 vCPUs (Intel Xeon)."]}